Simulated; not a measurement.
{"formula": "Au", "space_group": "Fm-3m", "property": "relaxed structure and ground state", "method": {"name": "optB88-vdW", "program": "VASP 6.6.1", "in_general": "The crystal is relaxed with density functional theory in VASP, a plane-wave PAW code, using optB88-vdW, a nonlocal van der Waals functional, with spin. DFT starts from a learned potential's guess (PET-MAD or PET-OMat) where that lies near the starting structure, and from the starting structure too where the guess goes far. A few collinear magnetic orders are tried wherever a moment survives, and the relaxation keeps the starting symmetry unless such an order lowers it. All this is at 0 K, for perfectly ordered crystals, without zero-point energy, spin–orbit coupling or a Hubbard U. VASP gives the energies, forces and stresses, and our own optimiser moves the atoms and the cell, with the stress corrected for the finite cutoff."}, "structure": {"cell": {"a": 4.16}, "sites": [["Au", "4a", 0, 0, 0]], "relaxed_in": "optB88-vdW", "starting_structure": "a measured one from the Crystallography Open Database", "before_relaxation": {"space_group": "Fm-3m", "cell": {"a": 4.072}, "sites": [["Au", "4a", 0, 0, 0]]}}, "values": {"volume_Å3_per_atom": 17.99, "density_g_per_cm3": 18.18, "formation_energy_eV_per_atom": 0.0, "band_gap_eV": 0.0, "magnetic_order": "none"}, "measured": ["Measured at 293 K: a = 4.072 Å (Suh et al., Journal of Materials Science, 1988; COD 9013035). The relaxed volume is 6.6% larger."], "notes_on_the_results": {"notes": ["Relaxed Au: space group Fm-3m, 1 atom in the primitive cell, 17.99 Å³ per atom, 18.18 g/cm³", "Neighbours: Au has 12 Au at 2.94 Å [cuboctahedron].", "Formation energy: 0.000 eV per atom, from fcc Au (space group Fm-3m).", "Magnetism: no moments. No lower state came from starting with parallel spins.", "Band gap (optB88-vdW): none, so it is a metal. The density of states at the Fermi level, averaged over about 0.1 eV, is 0.29 per eV per atom."]}, "run_times": {"this_calculation": ["VASP, optB88-vdW single point, 3 runs (1 atom, light settings): from 9 s (13×13×13 k-mesh) to 19 s (6×6×6 k-mesh, spin-polarised) on 16 vCPUs, summing to 40 s.", "The learned potential PET-OMat, finite-difference Hessian to precondition DFT's relaxation, 2 runs (1 atom): 8 to 9 s each on 4 vCPUs (AMD EPYC).", "VASP, optB88-vdW relaxation, 2 runs (1 atom): 23 s (14×14×14 k-mesh, 2 steps) and 44 s (18×18×18 k-mesh, 3 steps) on 16 vCPUs.", "VASP, optB88-vdW single point with band energies (1 atom, 13×13×13 k-mesh, bands at 199 k-points): 17 s on 16 vCPUs (Intel Xeon).", "Together these used 34 vCPU-minutes."]}}